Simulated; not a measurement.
{"formula": "SrPt2Sn2", "space_group": "P4/nmm", "property": "electric field gradients and quadrupole couplings", "method": {"name": "r²SCAN", "program": "dft", "known_error": "These runs use's own PAW data, which differ from the ground state's."}, "notes": ["The gradients are for atoms at rest. Vzz is the tensor's principal value of largest size. A coupling is the size of eQVzz/h, for the isotope's tabulated quadrupole moment Q (Stone, IAEA, INDC(NDS)-0833, 2021). A site's number counts its element's sites in the structure's order.", "Spin–orbit coupling is left out, which can move the gradients at and beside Pt and Sn. In our tests it moved some heavy elements' by next to nothing, and Bi's in Bi₂Se₃ by over half."], "caution": "Some of these results are doubtful; see the notes after them.", "values": {"sites": {"Sr": {"Vzz_1e21_V_per_m2": 1.0, "asymmetry": 0.0, "isotope": "87Sr", "quadrupole_coupling_size_MHz": 7.38, "highest_NQR_line_MHz": 1.23}, "Pt1": {"Vzz_1e21_V_per_m2": 7.81, "asymmetry": 0.0, "Vzz_axis": "along c"}, "Pt2": {"Vzz_1e21_V_per_m2": -3.57, "asymmetry": 0.0, "Vzz_axis": "along c (towards a neighbouring Sn)"}, "Sn1": {"Vzz_1e21_V_per_m2": -10.5, "asymmetry": 0.0}, "Sn2": {"Vzz_1e21_V_per_m2": -2.62, "asymmetry": 0.0}}}, "structure": {"origin_choice": 2, "cell": {"a": 4.666, "c": 10.645}, "sites": [["Sr", "2c", 0.25, 0.25, 0.2438], ["Pt", "2a", 0.75, 0.25, 0], ["Pt", "2c", 0.25, 0.25, 0.6271], ["Sn", "2b", 0.75, 0.25, 0.5], ["Sn", "2c", 0.25, 0.25, 0.8767]], "relaxed_in": "r²SCAN", "starting_structure": "a calculated one from the Open Quantum Materials Database"}, "ground_state": {"method": "r²SCAN", "program": "dft", "energy_above_hull_meV_per_atom": 11, "magnetic_order": "none"}, "notes_on_the_results": {"notes": ["At Pt2, a coarser mesh of k-points changes the gradient by 6%.", "By Löwdin's projections in the DFT code, Pt1's d orbitals hold 9.13 electrons, and dxy + dx²−y² − (dxz + dyz)/2 − dz² is −0.04, with z along the axis of Vzz; Pt2's d orbitals hold 9.09 electrons, and dxy + dx²−y² − (dxz + dyz)/2 − dz² is −0.07, with z along the axis of Vzz. These counts move charge from anions to cations, so they compare only between sites with like neighbours, and to about 0.03 electron. A positive imbalance makes Vzz more positive, but uneven p orbitals, which aren't counted, often outweigh it.", "The gradient at Pt1 and Pt2 is what is left of large parts that cancel.", "At Sr, Sn1 and Sn2, a coarser mesh of k-points may change the gradient by up to a quarter, or by 0.04 × 10²¹ V/m² where it is small.", "We haven't compared a gradient at Pt1 and Pt2 with measurement, so the known error doesn't cover it.", "The remaining notes are on the crystal's structure and ground state.", "The crystal lies 11 meV per atom above another structure of this formula, one from OQMD in space group P2_1/m."]}, "run_times": {"this_property": ["r²SCAN single point with electric field gradients (10 atoms, 1,690 k-points): 43 s on 4 vCPUs (Intel Xeon).", "r²SCAN single point with electric field gradients on a coarser k-mesh as a check (10 atoms, 784 k-points): 84 s on 4 vCPUs (Intel Xeon).", "r²SCAN single point (10 atoms, 384 k-points): 26 s on 4 vCPUs (AMD EPYC).", "Together these used 10 vCPU-minutes."]}}